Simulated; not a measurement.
{"formula": "ThPt", "space_group": "Cmcm", "property": "phonon-limited electrical resistivity", "method": {"name": "Harmonic phonons and their coupling to the electrons by linear response in r²SCAN, without spin–orbit coupling, and then the Boltzmann equation, whose result our own script scales to the converged plasma energy", "program": "dft", "known_error": "In our tests it gave 0.35 to 1.6 times the measured resistivities of 37 compounds, and typically 0.85 times."}, "notes": ["The mesh of phonons stands for a supercell 11 Å wide. The electrons' smearing of 0.4 eV, with which the phonons were calculated, can hide a weak charge-density wave. For the sums over the Fermi surface, the phonons and their coupling were interpolated onto a much denser mesh.", "The resistivity that is given without an axis is the inverse of the conductivity's mean over directions, the mean free path is a mean too, and the plasma energy a root mean square.", "Spin–orbit coupling is left out, which may matter with Th and Pt.", "In our tests on 20 superconductors, λ in r²SCAN was typically 1.5 times the value inferred from experiment."], "caution": "Some of these results are doubtful; see the notes after them.", "structure": {"cell": {"a": 3.934, "b": 11.284, "c": 4.446}, "sites": [["Th", "4c", 0, 0.136, 0.25], ["Pt", "4c", 0, 0.4037, 0.25]], "relaxed_in": "r²SCAN", "starting_structure": "a calculated one from the Materials Project"}, "values": {"resistivity_300K_microohm_cm": 15, "resistivity_by_axis_300K_microohm_cm": {"a": 14, "b": 17, "c": 14}, "resistivity_rise_300K_percent_per_K": 0.34, "resistivity_77K_microohm_cm": 3.3, "resistivity_of_8nm_wire_along_best_of_three_axes_300K_microohm_cm": 25, "current_weighted_mean_free_path_300K_nm": 9.2, "drude_lifetime_300K_fs": 13, "electronic_thermal_conductivity_by_wiedemann_franz_300K_W_per_m_K": 50, "plasma_energy_eV": 5.1, "plasma_energy_by_axis_eV": {"a": 5.3, "b": 4.8, "c": 5.3}, "root_mean_square_fermi_speed_1e6_m_per_s": 0.63, "states_of_both_spins_at_fermi_level_per_eV_per_atom": 0.63, "electron_phonon_coupling_lambda": 0.35, "transport_electron_phonon_coupling": 0.33, "phonon_energy_below_which_half_of_the_transport_coupling_lies_meV": 8.7, "phonon_energy_below_which_half_of_the_resistivity_at_77K_lies_meV": 8.3}, "ground_state": {"method": "r²SCAN", "program": "dft", "energy_above_hull_meV_per_atom": 0, "magnetic_order": "none"}, "notes_on_the_results": {"notes": ["In μΩ cm, the resistivity is 1207 times the transport coupling, λ_tr, over the square of the plasma energy in eV, times 0.99 for how fully 300 K excites the phonons, and times 0.99 for the rest: the current favours the states that scatter least, and the bands change within kT of the Fermi level. The rise with temperature and the value at 77 K are by Ziman's formula, which at 77 K lay 10 to 80% above the full Boltzmann equation in our tests.", "The wire is a square one along a, the best of three directions at right angles, whose walls scatter every electron diffusely. Wires in other directions may differ: in our two tests on cubic metals, they gave up to 7% more in NiAl, and about twice as much in ReO₃.", "The mean free path isn't scaled to the converged plasma energy, and its convergence with the mesh for the Fermi surface wasn't checked. With an eighth of the points on the mesh for the Fermi surface, the resistivity comes out within 1%, and the wire's differs by under 1%. The full mesh's density of states is within 3% of the converged one. The phonons' own mesh wasn't refined. The phonons were calculated directly at none of the wavevectors that would double the primitive cell, so an instability there could be missed."]}, "run_times": {"this_property": ["r²SCAN single point (4 atoms, 100 k-points): 7 s on 4 vCPUs (Intel Xeon).", "r²SCAN relaxation (4 atoms, 420 k-points, 4 steps): 17 s on 4 vCPUs (Intel Xeon).", "r²SCAN relaxation (4 atoms, 2,112 k-points, 5 steps): 18 s on 16 vCPUs (Intel Xeon).", "r²SCAN DFPT electron–phonon coupling with its ground state, Boltzmann resistivity and Eliashberg equations (4 atoms, 405 k-points, 15-point q-mesh, 7,680-point fine k- and q-mesh): 24 min on 60 vCPUs (Intel Xeon).", "Together these used 24 vCPU-hours."]}}